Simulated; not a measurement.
{"formula": "MnPt3", "space_group": "Pm-3m", "property": "lattice thermal conductivity", "of": {"temperature_K": 600}, "method": {"name": "the phonons' Boltzmann equation with three-phonon, four-phonon and isotope scattering but none by electrons or spins, and wave-like tunnelling between branches, on forces from r²SCAN", "program": "The DFT code, phono3py 4.13 and FourPhonon 1.3, with our own scripts for the force constants", "known_error": "In our test on six metals, against the lattice's part in published calculations that have the electrons' scattering, three came within 15% and three were about 2 to 4 times too high, and four carbides and nitrides that we checked for their high values were 4 to 9 times too high."}, "notes": ["The conductivity is a mean over directions, for the perfect lattice as it is at 0 K, whether or not that survives to this temperature.", "The force constants were fitted to the forces in 72 randomly displaced supercells, without the long-range forces of Born charges, which need a gap.", "The forces are those of its ferromagnetic order at 0 K. Heat that the spins carry is left out, and so is their scattering of phonons.", "In r²SCAN the crystal has no gap, or one of under 0.1 eV. Heat that electrons carry, which is most of a good metal's, is left out, and so is their scattering of phonons. In our test, InAs, InSb and black phosphorus, whose calculated gaps are under 0.1 eV, came within 13% of their measured conductivities. Cu, TiC and θ-TaN came within 15% of the lattice's part in published calculations that have that scattering, but W was 4 times as high. Al was about 2 to 3.5 times as high as published even without it.", "The strongest bonds set the cubic forces' share, which says little of a loosely held atom.", "The carriers' medians are weighted by the heat that each mode carries, and that of the free path needn't be the product of the other two. These medians follow whichever modes still carry the heat, so more scattering can raise them.", "Branches are counted from the lowest at each wavevector.", "The phonons' mesh has 3,375 wavevectors, and a listed mode's share of the heat is that of all its equivalent wavevectors together. The modes nearest Γ also stand for the longer waves that the mesh misses, so their shares, and those of the lowest frequencies, depend on the mesh.", "Tunnelling between branches is in the conductivity, and is left out of the shares of the heat and of the medians. Tunnelling isn't calculated again for any figure in grains, with one isotope or without four-phonon scattering.", "The grains' walls are taken to scatter every phonon.", "The heat capacity and the diffusivity too are the vibrations' alone.", "The supercells' electrons are smeared by 0.2 eV, which weakens any anomaly that comes from the Fermi surface.", "Wavevectors q are in the reciprocal axes of the conventional cell.", "The values leave out spin–orbit coupling.", "The remaining notes are on the crystal's structure and ground state.", "r²SCAN can give a metal moments that are too large, or that the real one lacks, and can choose the wrong order."], "caution": "The crystal's structure or ground state is in some doubt; see the notes after the results.", "values": {"conductivity_W_per_m_K": 3.3, "isotopically_pure_conductivity_W_per_m_K": 3.3, "conductivity_in_100_nm_grains_W_per_m_K": 2.6, "lattice_thermal_diffusivity_mm2_per_s": 1.2, "isochoric_heat_capacity_MJ_per_m3_K": 2.74, "heat_carriers": {"median_free_path_nm": 9.3, "median_speed_km_per_s": 1.9, "median_lifetime_ps": 4.4, "percent_of_heat_capacity_that_carries_half_the_heat": 2.2}, "frequency_below_which_heat_is_carried_cm-1": {"50%": 64, "90%": 139}, "percent_of_heat_by_frequency_cm-1": {"0 to 20": 5, "20 to 40": 26, "40 to 60": 16, "60 to 80": 18, "80 to 100": 11, "100 to 120": 6, "120 to 140": 9, "140 to 160": 8, "over 160": 2}, "percent_of_heat_by_branch": {"1": 24, "2": 19, "3": 34, "4": 3, "5": 1, "6": 5, "7 to 12": 14}, "modes_that_carry_the_most_heat": [{"branch": 3, "at": "q = (1/15, 0, 0)", "equivalent_wavevectors": 6, "frequency_cm-1": 23, "speed_km_per_s": 4.1, "lifetime_ps": 90, "percent_of_heat": 10.6}, {"branch": 3, "at": "q = (1/15, 1/15, 0)", "equivalent_wavevectors": 12, "frequency_cm-1": 35, "speed_km_per_s": 4.2, "lifetime_ps": 19, "percent_of_heat": 4.1}, {"branch": 1, "at": "q = (1/15, 1/15, 0)", "equivalent_wavevectors": 12, "frequency_cm-1": 16, "speed_km_per_s": 1.9, "lifetime_ps": 63, "percent_of_heat": 2.7}, {"branch": 3, "at": "q = (2/15, 1/15, 0)", "equivalent_wavevectors": 24, "frequency_cm-1": 53, "speed_km_per_s": 3.9, "lifetime_ps": 7.7, "percent_of_heat": 2.2}, {"branch": 3, "at": "q = (2/15, 1/15, 1/15)", "equivalent_wavevectors": 24, "frequency_cm-1": 59, "speed_km_per_s": 3.9, "lifetime_ps": 6.0, "percent_of_heat": 1.7}, {"branch": 1, "at": "q = (2/15, 1/15, 0)", "equivalent_wavevectors": 24, "frequency_cm-1": 27, "speed_km_per_s": 2.3, "lifetime_ps": 18, "percent_of_heat": 1.7}, {"branch": 2, "at": "q = (1/15, 1/15, 0)", "equivalent_wavevectors": 12, "frequency_cm-1": 20, "speed_km_per_s": 2.5, "lifetime_ps": 23, "percent_of_heat": 1.7}, {"branch": 3, "at": "q = (1/5, 1/15, 0)", "equivalent_wavevectors": 24, "frequency_cm-1": 72, "speed_km_per_s": 3.4, "lifetime_ps": 6.7, "percent_of_heat": 1.4}], "heat_capacity_weighted_anharmonic_linewidth_percent_of_frequency": 3.2, "cubic_forces_at_classical_thermal_displacements_percent_of_harmonic": 22, "four_phonon_percent_of_heat_carrying_phonons_scattering": 11, "tunnelling_percent_of_conductivity": 4}, "structure": {"cell": {"a": 3.909}, "sites": [["Mn", "1a", 0, 0, 0], ["Pt", "3c", 0, 0.5, 0.5]], "relaxed_in": "r²SCAN", "starting_structure": "a measured one from the Crystallography Open Database"}, "ground_state": {"method": "r²SCAN", "program": "dft", "energy_above_hull_meV_per_atom": 0, "magnetic_order": "ferromagnetic"}, "notes_on_the_results": {"notes": ["The conductivity would be 13% higher without four-phonon scattering, and 1% lower in the relaxation-time approximation.", "Our own correction for the longest sound waves, which phono3py's mesh samples poorly, gives 9% of the conductivity.", "A separate calculation of its harmonic spectrum, by frozen waves, found no imaginary mode at its own wavevectors.", "The remaining notes are on the crystal's structure and ground state.", "Learned potentials relaxed some other structures of this formula and put them higher, and DFT didn't calculate them, so one may still be lower."]}, "run_times": {"this_property": ["Drawing of randomly displaced supercells: 1 s on 4 vCPUs (AMD EPYC).", "r²SCAN single point, 76 runs (spin-polarised): from 44 s (16 atoms, 84 k-points) to 13 min (32 atoms, 60 k-points) on 16 vCPUs, summing to 3.2 h.", "phono3py and FourPhonon, phonon Boltzmann transport with three-phonon scattering and randomly sampled four-phonon processes, after a fit of force constants to given forces (4 atoms, 3,375 three-phonon q-points): 63 s on 16 vCPUs (Intel Xeon).", "Together these used 52 vCPU-hours."]}}